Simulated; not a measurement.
{"formula": "Hg2PdPuO6", "space_group": "C2/m", "property": "relaxed structure and formation energy", "method": {"name": "r²SCAN", "program": "dft", "known_error": "On compounds of Pa to Cm in our tests, with or without rVV10, it missed over 50 measured formation enthalpies by 0.07 to 0.08 eV per atom and 147 volumes by 2.2% on average."}, "notes": ["A learned potential took the relaxation's first steps, and DFT finished it. No distortion of lower symmetry was looked for, except any that an order of spins or orbitals brings, so the crystal may be unstable against one.", "The hull is built from a list of measured and predicted phases of these elements, in the same method. Most of those were relaxed by a learned potential and then loosely by DFT, which in a few left the potential's cell as it was.", "In our tests the cohesive energies of 22 transition metals missed by 0.4 eV per atom on average, and a compound carries its elements' errors in proportion.", "In our tests the cohesive energies of Th to Cm missed by up to 1 eV per atom.", "The density takes Pu's mass number as 244.", "A label such as O1 counts that element's sites, in the structure's order.", "Our list of phases has no other structure of this formula, so none was compared.", "A partly filled 5f shell has several states in r²SCAN, and a calculation can end in one that is up to 0.1 eV per atom above the lowest, with another gap and another ranking of the magnetic orders.", "The moments on plutonium are the spins alone, without the orbital moment, which opposes the spin and is usually as large or larger. The real moments on plutonium, and their order, may be quite different, or they may vanish.", "Plutonium has no stable isotope, so this crystal is radioactive.", "Its gap is called direct or indirect in the zone of the magnetic cell, which is twice as large as the crystal's primitive cell and folds its bands. r²SCAN puts the filled 5f levels of plutonium too high and the empty ones too low, so the real gap may be much wider than r²SCAN's, as it was by 1.5 to 2 eV in our tests of three dioxides.", "The calculation leaves out spin–orbit coupling, which may narrow its gap.", "r²SCAN can choose the wrong magnetic order, or give one to a crystal that really has none."], "values": {"formation_energy_eV_per_atom": -1.289, "energy_above_hull_meV_per_atom": 103, "cohesive_energy_eV_per_atom": 3.82, "band_gap_eV": 0.99, "gap_is_direct": true, "least_direct_gap_eV": 0.99, "density_g_per_cm3": 10.17, "volume_Å3_per_atom": 13.84, "magnetic_order": "antiferromagnetic", "kind_of_order_is_decided_in_this_method": true, "net_moment_μB_per_formula_unit": 0.0, "dimensions_of_bonding": 3, "is_polar": false, "nearest_neighbours_Å": {"Pu–O": 1.89, "Pd–O": 1.99, "Hg–O": 2.18}, "neighbours": {"Hg": "5 O (1 at 2.18, 2 at 2.30 and 2 at 2.56 Å) [2 more O at 3.04 Å]", "Pd": "4 O at 1.99 Å [PdO₄ square, angles 84 to 96°]", "Pu": "6 O (2 at 1.89 and 4 at 2.19 Å, the nearest two 180° apart) [PuO₆ octahedron, uneven bonds]", "O1": "1 Pu at 1.89 Å and 1 Hg at 2.18 Å", "O2": "1 Pd at 1.99 Å, 1 Pu at 2.19 Å and 2 Hg at 2.30 and 2.56 Å"}, "shortest_distances_of_other_pairs_Å": {"Hg–Pd": 3.17, "Hg–Pu": 3.48, "Hg–Hg": 3.66, "Pd–Pu": 3.76}, "lowest_mixture_of_other_formulas": [{"formula": "HgO", "space_group": "Pnma", "share_of_atoms": 0.333, "formation_energy_eV_per_atom": -0.403, "structure_is_from": "the Materials Project"}, {"formula": "HgPd3O6", "space_group": "Cmmm", "share_of_atoms": 0.333, "formation_energy_eV_per_atom": -0.548, "structure_is_from": "OQMD"}, {"formula": "PuO2", "space_group": "Fm-3m", "share_of_atoms": 0.3, "formation_energy_eV_per_atom": -3.581, "structure_is_from": "the Materials Project"}, {"formula": "O2", "space_group": "C2/m", "share_of_atoms": 0.033, "formation_energy_eV_per_atom": -0.028, "structure_is_from": "the Materials Project"}], "energy_above_that_mixture_meV_per_atom": 103}, "structure": {"cell": {"a": 10.639, "b": 5.719, "c": 4.895, "beta": 111.66}, "sites": [["Hg", "4i", 0.2176, 0, 0.6984], ["Pd", "2a", 0, 0, 0], ["Pu", "2d", 0, 0.5, 0.5], ["O", "4i", 0.3374, 0, 0.1676], ["O", "8j", 0.091, 0.2327, 0.3122]], "relaxed_in": "r²SCAN", "before_relaxation": {"source": "a calculated one from the Alexandria database", "space_group": "C2/m", "cell": {"a": 10.995, "b": 5.763, "c": 4.969, "beta": 112.28}, "sites": [["Hg", "4i", 0.2196, 0, 0.6984], ["Pd", "2a", 0, 0, 0], ["Pu", "2d", 0, 0.5, 0.5], ["O", "4i", 0.3383, 0, 0.167], ["O", "8j", 0.089, 0.2335, 0.3157]]}}, "notes_on_the_results": {"notes": ["Through its 5 O, Hg shares edges with 2 Hg, 1 Pd and 1 Pu, and corners with 2 Pd and 3 Pu. Through its 4 O, Pd shares edges with 2 Hg, and corners with 4 Hg and 4 Pu. Through its 6 O, Pu shares edges with 2 Hg, and corners with 6 Hg and 4 Pd.", "The formation energy is relative to solid Hg, fcc Pd (ferromagnetic in r²SCAN, unlike the real metal; the moments lower that metal by about 10 meV per Pd atom), distorted δ-Pu (not its usual form, antiferromagnetic in r²SCAN, unlike the real metal) and O₂ molecules.", "Its bands and formation energy have no values with spin–orbit coupling, since the further runs for that didn't find the crystal's magnetic state again. In r²SCAN their gaps are 0.81 eV with it and 0.94 eV without it, on their own k-mesh."]}, "run_times": {"relaxation_and_ground_state": ["The learned potential PET-OMat, first guess at the structure, which DFT may not use (10 atoms): 14 s on 4 vCPUs (AMD EPYC).", "r²SCAN single point, 9 runs (10 atoms): from 16 s (135 k-points, light settings) to 1.8 min (144 k-points, spin-polarised, light settings) on 4 vCPUs (Intel Xeon), summing to 10 min.", "r²SCAN single point, 17 runs (spin-polarised): from 17 s (20 atoms, 72 k-points, light settings) to 3.8 min (20 atoms, 108 k-points, light settings) on 16 vCPUs (Intel Xeon), summing to 22 min.", "r²SCAN relaxation (10 atoms, 135 k-points, spin-polarised, 9 steps): 69 s on 16 vCPUs (Intel Xeon).", "r²SCAN single point with band energies, 3 runs (20 atoms, spin-polarised): from 74 s (48 k-points, bands at 10 k-points) to 3.7 min (168 k-points, bands at 258 k-points) on 16 vCPUs (Intel Xeon), summing to 7.2 min.", "r²SCAN+SOC single point with band energies, 2 runs (20 atoms, 48 k-points): 7.5 min (bands at 10 k-points) and 35 min (with a search for the band edges over many further k-points) on 16 vCPUs (Intel Xeon).", "Together these used 20 vCPU-hours."]}}